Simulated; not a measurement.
{"material": "amorphous SiO₂/largely crystalline HfO₂ with an oxide layer of 75% Ge and 25% Al", "family": "dipole layers between amorphous silica and largely crystalline hafnia", "design": {"dopant": "Ge", "codopant": "Al", "share": 25}, "added_cations_1e14_per_cm2": {"Al": 1.81, "Ge": 5.44}, "method": "Learned potentials made this structure. NEP89 quenched the two films, and PET-MAD relaxed them, and then, with every mass set to 25 u, melted the middle of the stack at 5000 K, held it at 3200 K for 4.5 ps, cooled it to 1400 K in 9 ps and then to 100 K, and relaxed it. r²SCAN at 500 eV (PAW, Γ point, dipole correction) then relaxed it for up to 12 steps, towards 0.12 eV/Å. Atoms tagged 0 stayed where the potentials put them, and those tagged 2 moved as one body. The undoped stacks' and crystalline oxides' values were calculated beforehand in the DFT code, with the same PAW files. A threshold shift is the vacuum step of a blank, which is the same stack with a layer of HfO₂, less this stack's.", "check_against_measurements": "This method missed its check: for six elements, differences between mean shifts were 0.32 V off, where 0.25 was allowed and predicting no change gives 0.44. That supports a large change's direction, and not its size. The other quantities are unchecked. Measured with Al alone, in other stacks: +40 mV for each 10¹⁴/cm² (Suarez-Segovia et al., IEEE Electron Device Letters), and +0.12 V for 0.56 nm of its oxide (Zheng et al., IEEE Transactions on Electron Devices, 2022). No measured shift was compared for Ge.", "limits": "There is no silicon channel, gate metal or fixed charge, and the layer was put at the interface by hand. The potentials have no explicit long-range electrostatics. PET-MAD's energies favour large dipoles more than r²SCAN's do, so it probably exaggerates differences between layers. The slab's free faces can set its gap. The melt's height is fixed by an assumed volume for each oxide, which the added thickness mostly repeats.", "note": "This is one small glass. Its step scatters from glass to glass by 0.6 to 1.2 V, depending on the layer, so only the mean of many is a prediction. A state's shares are as the DFT code divides it among the atoms, and another division would give other shares.", "zero_of_the_shifts": "The blank only adds HfO₂ to HfO₂, which should shift nothing, yet its vacuum step lies 0.26 ± 0.05 V from that of the stack with no layer, for an unknown cause. So the zero of these shifts is unsure by about that much, and those from the blank were mostly more negative than the measured ones.", "threshold_shift_of_all_cells_V": {"mean": 0.017, "standard_error": 0.077, "cells": 126, "mean_from_the_stack_with_no_layer": 0.277}, "r2SCAN": {"vacuum_step_hafnia_less_silica_eV": -1.331, "slab_gap_eV": 4.228, "highest_filled_state_shares": {"Si": 0.0, "O": 0.94, "Hf": 0.05, "Ge": 0.0, "Al": 0.0}, "lowest_empty_state_shares": {"Si": 0.0, "O": 0.39, "Hf": 0.61, "Ge": 0.0, "Al": 0.0}, "threshold_shift_V": -0.142, "largest_force_left_eV_per_angstrom": 0.089, "dopants": {"Al": {"effective_coordination_number": 3.79, "oxygen_bond_angstrom": 1.771, "share_of_its_oxygens_on_Si": 0.25, "share_of_its_oxygens_on_Hf": 0.5}, "Ge": {"effective_coordination_number": 4.09, "oxygen_bond_angstrom": 1.762, "share_of_its_oxygens_on_Si": 0.23, "share_of_its_oxygens_on_Hf": 0.55}}, "Si_O_Si_bridges": 45, "oxygens_on_one_Si": 6, "O_O_bonds": 0}, "structure_from_the_learned_potentials": {"cell_angstrom": [10.5, 10.5, 29.0], "elements": "Si Si O O O O O Si O O Si O O O Si O O O Si O O Si Si O O O O Si O O O O Si O Si O Si O Si O O O O O Si O Si Si Si O O Si Si O O O O O O Si O O O O O Si O Si Si O Si O O O O Hf O Hf Hf Hf O O O O O O Hf Hf Hf O O O Hf Hf Hf O O O O O Hf O O O O Hf Hf O O Hf O Hf O O O Hf Hf O O O Hf Hf O O Hf O Hf Hf O Hf O Hf O O O O O O O O O O O O O O Ge Ge O O Ge O O O O Ge O O Ge O Al Ge O Al O O O", "tags": "00011101010000001100100100011011000111101101111110000000010110110001011022212212211211211212211211212222111122221212121212111122212211111111222211111111111111111111111", "positions_angstrom": [[7.484, 8.54, 6.242], [7.099, 0.85, 6.23], [1.597, 6.34, 5.9], [5.702, 0.02, 12.102], [5.308, 4.236, 11.951], [8.226, 10.163, 11.523], [4.735, 9.194, 8.908], [3.229, 7.784, 11.648], [6.748, 2.186, 5.364], [1.192, 1.139, 11.006], [2.865, 2.581, 6.367], [6.34, 3.605, 7.475], [8.898, 7.745, 6.289], [1.711, 3.65, 5.93], [1.023, 4.974, 6.541], [5.766, 0.5, 7.13], [4.22, 6.561, 11.172], [7.928, 4.606, 11.88], [5.43, 6.338, 6.006], [4.28, 2.982, 5.727], [7.035, 2.149, 11.522], [6.027, 9.98, 8.381], [9.657, 0.68, 8.061], [9.897, 2.985, 11.42], [5.428, 6.012, 7.621], [2.886, 7.628, 7.856], [1.308, 4.886, 8.143], [4.893, 5.169, 10.684], [1.37, 6.312, 10.316], [9.919, 5.189, 6.349], [6.615, 0.342, 9.616], [10.288, 5.625, 12.285], [6.574, 5.019, 8.257], [10.076, 2.051, 8.855], [5.82, 3.424, 5.934], [1.547, 3.373, 9.994], [6.908, 0.555, 11.197], [1.294, 8.566, 14.886], [0.54, 6.894, 11.596], [6.456, 7.503, 5.576], [3.604, 1.946, 10.545], [9.68, 4.962, 9.837], [7.07, 8.876, 7.79], [1.825, 7.415, 12.425], [6.763, 3.564, 12.274], [6.299, 5.164, 9.834], [9.446, 4.549, 11.399], [2.54, 1.7, 11.765], [9.659, 9.556, 11.02], [3.097, 2.569, 7.966], [2.08, 8.963, 5.77], [1.762, 10.338, 6.601], [2.645, 7.499, 6.252], [8.332, 1.097, 7.25], [2.472, 10.2, 8.044], [7.482, 9.965, 5.43], [10.321, 6.966, 8.3], [2.776, 8.693, 10.351], [4.007, 6.961, 5.562], [0.438, 5.747, 9.169], [2.299, 2.981, 12.718], [2.395, 1.121, 5.846], [9.726, 10.121, 9.419], [3.873, 4.44, 9.676], [0.201, 0.15, 6.93], [9.241, 6.435, 7.179], [7.943, 5.784, 7.87], [0.34, 2.338, 10.274], [3.154, 8.936, 8.778], [9.913, 7.928, 10.994], [3.056, 3.086, 9.482], [5.884, 4.93, 5.278], [5.577, 4.212, 21.706], [5.579, 7.713, 21.699], [8.105, 0.719, 21.9], [0.27, 7.986, 19.532], [8.102, 7.717, 21.897], [4.32, 0.712, 23.283], [5.314, 0.652, 19.535], [9.57, 4.215, 23.295], [2.85, 7.709, 21.89], [6.451, 2.362, 16.297], [6.46, 5.958, 19.982], [0.33, 0.725, 21.702], [5.204, 5.181, 15.655], [1.306, 5.999, 19.81], [4.322, 4.21, 23.288], [7.923, 2.36, 18.052], [8.072, 9.49, 18.364], [5.61, 2.464, 23.663], [1.314, 1.072, 17.92], [0.326, 4.212, 21.712], [9.571, 7.716, 23.284], [7.713, 6.04, 18.189], [0.123, 4.033, 19.649], [3.171, 2.458, 23.718], [1.528, 2.378, 20.107], [6.786, 4.163, 18.075], [0.362, 9.467, 23.646], [6.732, 2.46, 19.999], [1.739, 9.463, 22.179], [0.328, 7.711, 21.701], [2.854, 0.715, 21.892], [3.172, 9.46, 23.704], [6.151, 7.638, 17.86], [2.791, 2.422, 18.41], [5.473, 4.052, 19.598], [1.444, 9.531, 20.119], [8.421, 5.97, 23.716], [9.574, 0.716, 23.286], [5.581, 0.722, 21.704], [1.735, 2.462, 22.192], [3.713, 6.678, 19.029], [5.61, 9.463, 23.65], [6.361, 7.906, 14.67], [6.987, 5.965, 22.188], [0.048, 1.484, 16.328], [8.102, 4.216, 21.909], [6.709, 9.397, 20.022], [3.172, 5.965, 23.714], [5.124, 7.882, 19.647], [6.989, 9.467, 22.187], [1.444, 4.037, 18.13], [8.219, 9.109, 16.423], [0.176, 0.687, 19.575], [4.213, 1.198, 17.606], [4.319, 7.71, 23.278], [1.734, 5.96, 22.191], [8.423, 9.466, 23.715], [5.288, 7.123, 16.073], [0.361, 5.967, 23.662], [6.986, 2.466, 22.194], [7.841, 6.318, 16.189], [6.83, 3.433, 13.876], [4.187, 2.354, 19.893], [3.861, 4.271, 18.287], [9.469, 9.592, 19.875], [4.356, 2.562, 14.998], [8.894, 7.581, 18.698], [3.138, 0.756, 13.035], [8.423, 2.465, 23.722], [5.61, 5.964, 23.655], [0.362, 2.462, 23.665], [2.851, 4.211, 21.906], [1.705, 2.261, 15.564], [5.022, 10.427, 14.935], [10.42, 9.312, 14.053], [2.516, 5.558, 18.327], [9.247, 2.894, 16.685], [1.001, 8.355, 17.729], [4.553, 10.124, 13.318], [2.101, 6.13, 16.703], [10.053, 0.268, 14.891], [0.115, 9.825, 12.368], [9.304, 0.585, 17.879], [1.954, 7.876, 16.359], [9.438, 2.406, 19.588], [9.194, 8.032, 14.008], [8.021, 7.839, 15.286], [3.666, 8.194, 16.176], [5.091, 1.202, 16.106], [5.802, 3.628, 15.246], [4.169, 9.567, 19.532], [2.773, 2.357, 14.263], [6.749, 0.61, 18.08], [9.176, 5.036, 18.96], [4.027, 8.557, 12.831]]}, "structure_after_r2SCAN": {"cell_angstrom": [10.5, 10.5, 29.0], "elements": "Si Si O O O O O Si O O Si O O O Si O O O Si O O Si Si O O O O Si O O O O Si O Si O Si O Si O O O O O Si O Si Si Si O O Si Si O O O O O O Si O O O O O Si O Si Si O Si O O O O Hf O Hf Hf Hf O O O O O O Hf Hf Hf O O O Hf Hf Hf O O O O O Hf O O O O Hf Hf O O Hf O Hf O O O Hf Hf O O O Hf Hf O O Hf O Hf Hf O Hf O Hf O O O O O O O O O O O O O O Ge Ge O O Ge O O O O Ge O O Ge O Al Ge O Al O O O", "tags": "00011101010000001100100100011011000111101101111110000000010110110001011022212212211211211212211211212222111122221212121212111122212211111111222211111111111111111111111", "positions_angstrom": [[7.484, 8.54, 6.242], [7.099, 0.85, 6.23], [1.597, 6.34, 5.9], [5.638, 0.059, 12.077], [5.275, 4.199, 11.896], [8.149, 10.092, 11.483], [4.735, 9.194, 8.908], [3.174, 7.757, 11.619], [6.748, 2.186, 5.364], [1.194, 1.109, 10.926], [2.865, 2.581, 6.367], [6.34, 3.605, 7.475], [8.898, 7.745, 6.289], [1.711, 3.65, 5.93], [1.023, 4.974, 6.541], [5.766, 0.5, 7.13], [4.168, 6.533, 11.158], [7.904, 4.58, 11.86], [5.43, 6.338, 6.006], [4.28, 2.982, 5.727], [7.043, 2.135, 11.44], [6.027, 9.98, 8.381], [9.657, 0.68, 8.061], [9.896, 2.968, 11.415], [5.428, 6.012, 7.621], [2.886, 7.628, 7.856], [1.308, 4.886, 8.143], [4.87, 5.164, 10.655], [1.344, 6.296, 10.324], [9.919, 5.189, 6.349], [6.599, 0.353, 9.596], [10.256, 5.603, 12.28], [6.574, 5.019, 8.257], [10.076, 2.051, 8.855], [5.82, 3.424, 5.934], [1.544, 3.383, 9.994], [6.867, 0.539, 11.178], [1.139, 8.781, 14.758], [0.494, 6.878, 11.591], [6.456, 7.503, 5.576], [3.6, 1.946, 10.548], [9.667, 4.946, 9.829], [7.07, 8.876, 7.79], [1.779, 7.401, 12.419], [6.732, 3.529, 12.209], [6.288, 5.184, 9.828], [9.425, 4.525, 11.388], [2.515, 1.65, 11.739], [9.59, 9.525, 10.957], [3.097, 2.569, 7.966], [2.08, 8.963, 5.77], [1.762, 10.338, 6.601], [2.645, 7.499, 6.252], [8.332, 1.097, 7.25], [2.472, 10.2, 8.044], [7.482, 9.965, 5.43], [10.321, 6.966, 8.3], [2.743, 8.683, 10.334], [4.007, 6.961, 5.562], [0.426, 5.735, 9.166], [2.202, 2.909, 12.7], [2.395, 1.121, 5.846], [9.679, 10.106, 9.383], [3.87, 4.434, 9.633], [0.201, 0.15, 6.93], [9.241, 6.435, 7.179], [7.943, 5.784, 7.87], [0.344, 2.338, 10.265], [3.154, 8.936, 8.778], [9.869, 7.9, 10.962], [3.049, 3.079, 9.482], [5.884, 4.93, 5.278], [5.149, 4.15, 21.394], [5.152, 7.651, 21.388], [7.677, 0.657, 21.589], [-0.112, 7.908, 19.228], [7.674, 7.655, 21.586], [3.893, 0.651, 22.972], [4.863, 0.57, 19.234], [9.142, 4.153, 22.984], [2.423, 7.648, 21.579], [6.318, 2.326, 16.117], [6.058, 5.92, 19.684], [-0.098, 0.664, 21.39], [4.957, 5.122, 15.358], [0.921, 5.937, 19.506], [3.894, 4.149, 22.977], [7.581, 2.328, 17.844], [7.674, 9.414, 18.035], [5.183, 2.403, 23.352], [0.894, 0.974, 17.656], [-0.102, 4.151, 21.401], [9.143, 7.654, 22.972], [7.349, 5.985, 17.923], [-0.266, 3.969, 19.338], [2.743, 2.397, 23.406], [1.139, 2.325, 19.786], [6.391, 4.146, 17.798], [-0.066, 9.406, 23.335], [6.318, 2.369, 19.652], [1.311, 9.402, 21.867], [-0.1, 7.65, 21.39], [2.427, 0.654, 21.581], [2.744, 9.399, 23.393], [5.828, 7.586, 17.544], [2.39, 2.356, 18.056], [5.048, 4.004, 19.277], [1.022, 9.476, 19.824], [7.993, 5.909, 23.405], [9.146, 0.655, 22.975], [5.153, 0.661, 21.392], [1.307, 2.401, 21.88], [3.359, 6.542, 18.793], [5.182, 9.402, 23.339], [6.204, 7.834, 14.281], [6.559, 5.903, 21.877], [-0.284, 1.563, 16.112], [7.674, 4.154, 21.598], [6.309, 9.364, 19.697], [2.744, 5.904, 23.403], [4.752, 7.797, 19.33], [6.561, 9.406, 21.876], [1.052, 3.999, 17.812], [7.949, 9.064, 16.109], [-0.245, 0.622, 19.3], [3.833, 1.118, 17.356], [3.891, 7.648, 22.967], [1.306, 5.898, 21.88], [7.995, 9.404, 23.404], [5.097, 7.068, 15.689], [-0.067, 5.906, 23.351], [6.559, 2.405, 21.882], [7.54, 6.273, 15.909], [6.75, 3.348, 13.8], [3.777, 2.312, 19.58], [3.483, 4.194, 17.925], [9.056, 9.528, 19.535], [4.224, 2.428, 14.896], [8.548, 7.531, 18.343], [3.068, 0.68, 13.002], [7.995, 2.404, 23.411], [5.182, 5.902, 23.344], [-0.065, 2.401, 23.354], [2.423, 4.15, 21.594], [1.516, 2.262, 15.535], [4.991, 10.298, 14.9], [10.22, 9.389, 13.924], [2.143, 5.488, 18.01], [9.017, 3.017, 16.645], [0.721, 8.288, 17.48], [4.51, 10.085, 13.283], [1.751, 6.102, 16.398], [9.712, 0.365, 14.657], [0.054, 9.86, 12.26], [8.839, 0.6, 17.581], [1.725, 7.864, 16.132], [9.043, 2.34, 19.402], [9.12, 7.995, 13.84], [7.823, 7.772, 14.988], [3.45, 8.082, 15.93], [5.098, 1.009, 16.145], [5.594, 3.546, 15.068], [3.762, 9.467, 19.246], [2.626, 2.268, 14.247], [6.227, 0.454, 17.633], [8.729, 5.019, 18.875], [3.988, 8.526, 12.78]]}, "run_times": ["melt and quench of 2 cells with the learned potential PET-MAD, 64 runs (167 atoms): 1,915 to 5,042 s each on 4 vCPUs (AMD EPYC, Intel Xeon).", "r²SCAN relaxation, 128 runs (167 atoms): 102 to 1,306 s each on 16 vCPUs (AMD EPYC, Intel Xeon).", "HSE06 single point, 4 runs (167 atoms): 376 to 426 s each on 16 vCPUs (AMD EPYC)."]}